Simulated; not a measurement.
{"formula": "Fe3Si", "space_group": "Pm-3m", "property": "optical response and colour of a metal", "method": {"name": "r²SCAN", "program": "dft", "known_error": "In our tests on 21 metals, its reflectance near 633 nm missed the measured one by 4 percentage points in the median, but by 19 to 28 in copper, TiN and AuAl₂, and in an earlier test by 38 in VN."}, "notes": ["The spectrum is that of independent particles, without local fields or spin–orbit coupling. The free electrons' damping isn't calculated, but taken as 0.1 eV. The transitions between bands are smeared by 0.1 eV, and their lifetimes, which would smooth peaks and dips, are left out.", "A reflectance is a flat surface's at normal incidence, and the colour is that of its mirror reflection in daylight. They and ε are means over polarisations. The film is free-standing and has that mean ε, and the sunlight is AM1.5G. The sphere is far smaller than the wavelength, and a value for a range is a mean over photon energy.", "These are the figures of the magnetic order that is given, and can change much with that order. The plasma energy and colour can be far off if the moments are false.", "The lowest plasmon is taken as the first energy at which ε₁ rises through zero with an ε₂ under 2, or under 5 if that zero is sharp. The strongest peak of energy loss can lie far higher. Over 8 eV ε₁ often grazes zero, so the plasmon can be many eV wide, and another zero could have counted. Its energy hasn't been tested against measurement.", "The remaining notes are on the crystal's structure and ground state.", "r²SCAN puts the magnetic metals Cr, Fe and Co too low in energy beside many of their compounds, so one that has been made can seem unstable, most of all where that element is among its competing phases.", "r²SCAN can give a metal moments that are too large, or that the real one lacks, and can choose the wrong order."], "caution": "The crystal's structure or ground state is in some doubt; see the notes after the results.", "values": {"unscreened_plasma_energy_of_free_electrons_eV": 5.49, "lowest_plasmon_eV": 19.74, "interband_onset_eV": null, "reflectance_percent": {"450 nm": 52, "550 nm": 65, "633 nm": 64, "650 nm": 63}, "permittivity_at_633_nm": {"ε1": -5.7, "ε2": 32}, "interband_ε2": {"0.5 eV": 40, "0.75 eV": 31, "1 eV": 22, "1.25 eV": 23, "1.5 eV": 25, "2 eV": 30, "3 eV": 11, "5 eV": 8.6}, "plasmonic_quality_−ε1/ε2_at_633_nm": 0.18, "colour_CIELAB": {"L*": 84, "a*": -3, "b*": 10, "C*": 11}, "sunlight_absorbed_by_an_opaque_piece_percent": 39, "daylight_through_a_10_nm_film_percent": 20, "absorption_of_a_small_sphere_in_water_um2_per_um3": {"400 to 700 nm": 17, "700 to 1350 nm": 5.3}, "mean_interband_ε2_from_800_to_2500_nm": 27}, "structure": {"cell": {"a": 3.597}, "sites": [["Fe", "3c", 0, 0.5, 0.5], ["Si", "1a", 0, 0, 0]], "relaxed_in": "r²SCAN", "starting_structure": "a calculated one from the Alexandria database"}, "ground_state": {"method": "r²SCAN", "program": "dft", "energy_above_hull_meV_per_atom": 14, "magnetic_order": "ferromagnetic"}, "notes_on_the_results": {"notes": ["The mean ε₁ first rises through zero at 1.31 eV, but with an ε₂ of 25 that is too damped to count as a plasmon. The lowest zero that is sharp, or has little loss, is the plasmon at 19.74 eV.", "Up to 8 eV, the mean ε₂ of the transitions between bands has local peaks of 33 at 1.9 eV, 9.9 at 4.8 eV and 8.4 at 6.5 eV. It is already over 1 at 0.3 eV, the lowest energy that is looked at, so no onset is given. A clear window, in which it stays under 1 just above the plasmon, is looked for only where the plasmon lies under 5 eV.", "Between 0.5 and 5 eV, a small sphere of it in water absorbs with its most prominent peak at 4.00 eV, where its cross-section for each volume is 49 μm² per μm³ and ε is −0.55 + 7.6i. The sphere's plasmon needs ε₁ near −3.5 and a small ε₂.", "The remaining notes are on the crystal's structure and ground state.", "The crystal's relaxation moved far from the starting structure.", "The crystal's relaxation began in space group P4/mmm with 4 atoms in the primitive cell, and ended within 0.03 Å of the higher symmetry of space group Pm-3m.", "The crystal lies 14 meV per atom above another structure of this formula, one from our own calculations in space group Pm-3n."]}, "run_times": {"this_property": ["r²SCAN single point with independent-particle optics (4 atoms, 4,394 k-points, 62 bands, k·p interpolation between the k-points, spin-polarised): 73 s on 4 vCPUs (AMD EPYC)."]}}